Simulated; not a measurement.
{"formula": "Tb2O3", "space_group": "P-3m1", "property": "Bader charges", "method": {"name": "r²SCAN, with Bader's analysis of the density", "program": "our DFT code", "known_error": "In our tests on ten compounds of lanthanides with 4f in the core, our DFT code's charge on the lanthanide was 0.03 to 0.08 e higher than VASP's, and no other element's differed by more."}, "notes": ["Sites are numbered by element in the order of the structure's list, and are given only where an element's atoms differ by 0.05 e or more.", "A Bader charge is not an oxidation state: in a salt it's usually smaller, and in an alloy it also counts how the atoms share the space.", "Our own script averages the atoms' charges, and gives any maximum of the density on a bond between two like atoms of a non-metal or metalloid to those atoms.", "The remaining notes are on the crystal's structure and ground state.", "Tb is calculated as trivalent, with its 4f electrons held in the core, so their moment and levels are left out. Its PAW file is pslibrary's, regenerated with an added f projector that was set by agreement with VASP.", "Tb's filled 4f level can really lie above the anions' bands, and narrow the gap greatly.", "The gap in r²SCAN is usually too narrow, unless a real 4f level lies inside it."], "caution": "The crystal's structure or ground state is in some doubt; see the notes after the results.", "values": {"mean_charges_e": {"Tb": 2.15, "O": -1.43}, "charges_of_unlike_sites_e": {"O1": -1.49, "O2": -1.4}, "mean_basin_volumes_Å3": {"Tb": 13.9, "O": 13.6}}, "structure": {"cell": {"a": 3.684, "c": 5.837}, "sites": [["Tb", "2d", "1/3", "2/3", 0.2489], ["O", "1a", 0, 0, 0], ["O", "2d", "1/3", "2/3", 0.6459]], "relaxed_in": "r²SCAN", "starting_structure": "a calculated one from the Open Quantum Materials Database"}, "ground_state": {"method": "r²SCAN", "program": "our DFT code", "energy_above_hull_meV_per_atom": 37, "magnetic_order_without_4f_moments": "none"}, "notes_on_the_results": {"notes": ["The remaining notes are on the crystal's structure and ground state.", "The crystal lies 37 meV per atom above another structure of this formula, a measured one (COD 1537837) in space group Ia-3."]}, "run_times": {"this_property": ["Our DFT code, r²SCAN single point with Bader charges (5 atoms, 700 k-points): 7 s on 4 vCPUs (AMD EPYC)."]}}